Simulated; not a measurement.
{"title": "The residual resistivity of amorphous Ta72N18O10", "composition, at.%": {"Ta": 72.1, "N": 17.9, "O": 10.0}, "series": ["The residual resistivity of amorphous Ta–N–O with Ta:N about 4:1", "The residual resistivity of amorphous Ta–N–O with about 10 at.% O"], "method": "The Kubo–Greenwood formula, summed by our own script on the levels and velocities of plane-wave PAW DFT in VASP 6.6.1, in r²SCAN, PBEsol and LDA, all on structures that PBEsol relaxed at 520 eV on 2×2×2 k-points. Each method has one self-consistent run on each cell, on 8 other inequivalent k-points, at 400 eV, with a Gaussian smearing of 0.1 eV and the PBE PAW datasets N, O and Ta. The runs have no spin, and no moments were tried. A periodic cell conducts perfectly by itself, so each one's conductivity, as a mean over directions, was summed with an added scattering rate η of 0.1 to 0.5 eV (a Lorentzian's half width), and fitted to 1/(ρ + aη) + cη. The result is the cells' mean ρ, and the extrapolation is our own. The atoms are at rest, so it leaves out phonons, as well as grain boundaries, surfaces, spin–orbit coupling and localisation beyond the cell.", "structures found by": "Three glasses of 140 atoms in a cube were quenched on the learned potential PET-MAD-XS, which has no spin, with every mass set to 40 u. Each random packing was held at 4200 K for 4 ps, cooled to 1260 K at a fixed volume, in 20 ps, and then further at zero pressure. The learned potential PET-MAD relaxed its atoms, and PBEsol then relaxed those and its volume. That is a far faster quench than any real one, and a deposited film may be less dense, differently ordered, partly crystalline or of several phases.", "our tests": "We haven't tested the size of the glass's cell, or the speed of its quench.", "lab check": "This method missed its lab check on glasses. r²SCAN (or PBEsol, for one with moments) was off by a factor of 1.5 on average, where our limit for passing is 1.35, against the measured resistivities of 14 amorphous alloys of transition metals with Si, Al or N. It was too low for 12 of them, and sevenfold too low for the richest in Si. It also put two of Ti with Si in the wrong order, among three pairs that differ only in composition. All were of two elements, only one had N, and none had Cu, Ru, Rh, Ir, B, C, O or two transition metals.", "results": {"r²SCAN": {"the residual resistivity, in µΩ·cm": 206, "the same from each cell alone, µΩ·cm": [219, 204, 194], "the same from η of 0.2 to 0.6 eV, µΩ·cm": 204, "states at the Fermi level, per eV and atom": 0.5}, "PBEsol": {"the residual resistivity, in µΩ·cm": 191, "the same from each cell alone, µΩ·cm": [203, 189, 182], "the same from η of 0.2 to 0.6 eV, µΩ·cm": 189, "states at the Fermi level, per eV and atom": 0.55}, "LDA": {"the residual resistivity, in µΩ·cm": 187, "the same from each cell alone, µΩ·cm": [198, 184, 178], "the same from η of 0.2 to 0.6 eV, µΩ·cm": 185, "states at the Fermi level, per eV and atom": 0.56}}, "the methods' range, as % of their mean": 10, "each element's rough share of the states at the Fermi level within the atoms' spheres, in r²SCAN, %": {"Ta": 96, "N": 2, "O": 2}, "the relaxed cells, in PBEsol": {"density, g/cm³": 15.2, "shortest and typical distance from an atom of the first element to the nearest of the second, Å": {"O–O": [2.25, 2.54], "O–N": [2.33, 2.8], "O–Ta": [1.96, 2.05], "N–N": [2.55, 3.07], "N–Ta": [1.97, 2.07], "Ta–Ta": [2.57, 2.76]}}, "the first cell": {"vectors, Å": [[12.71, 0.0, 0.0], [0.0, 12.71, 0.0], [0.0, 0.0, 12.71]], "atoms, Å": [["N", 1.76, 11.44, 12.34], ["N", 1.39, 5.86, 5.5], ["N", 4.96, 6.04, 7.21], ["N", 4.45, 4.44, 3.11], ["N", 9.93, 3.12, 1.95], ["N", 10.32, 12.29, 12.64], ["N", 10.33, 1.71, 9.43], ["N", 1.73, 7.24, 11.0], ["N", 6.58, 2.57, 3.63], ["N", 1.71, 8.97, 3.65], ["N", 5.1, 9.06, 11.33], ["N", 5.19, 7.01, 2.24], ["N", 8.58, 9.91, 12.57], ["N", 5.67, 1.52, 11.03], ["N", 6.65, 8.01, 4.69], ["N", 2.21, 0.16, 4.91], ["N", 0.89, 1.58, 12.09], ["N", 11.41, 11.01, 4.98], ["N", 9.57, 4.6, 8.97], ["N", 4.68, 4.48, 10.78], ["N", 11.38, 3.2, 4.7], ["N", 4.76, 9.36, 1.33], ["N", 10.59, 7.1, 12.14], ["N", 0.62, 12.25, 10.08], ["N", 1.0, 3.61, 1.52], ["O", 3.02, 6.99, 0.68], ["O", 1.8, 4.78, 8.2], ["O", 8.53, 12.0, 9.2], ["O", 2.36, 11.38, 8.25], ["O", 10.91, 8.69, 1.63], ["O", 4.07, 0.34, 7.33], ["O", 4.45, 9.49, 8.72], ["O", 9.8, 9.09, 6.55], ["O", 1.92, 9.48, 9.52], ["O", 7.74, 3.47, 6.22], ["O", 7.31, 0.83, 7.43], ["O", 10.54, 6.7, 3.59], ["O", 6.09, 11.51, 8.31], ["O", 1.95, 9.35, 1.13], ["Ta", 12.03, 1.63, 6.06], ["Ta", 2.59, 5.11, 3.96], ["Ta", 10.53, 8.24, 10.43], ["Ta", 7.21, 6.33, 1.72], ["Ta", 8.2, 9.45, 5.24], ["Ta", 3.21, 3.81, 9.44], ["Ta", 6.34, 5.15, 11.93], ["Ta", 6.08, 4.3, 7.06], ["Ta", 3.43, 8.32, 10.29], ["Ta", 12.66, 6.58, 11.94], ["Ta", 8.83, 2.94, 10.25], ["Ta", 11.54, 9.04, 7.72], ["Ta", 2.57, 7.7, 5.16], ["Ta", 3.01, 3.03, 2.06], ["Ta", 11.8, 2.52, 11.09], ["Ta", 7.24, 2.04, 12.39], ["Ta", 8.43, 7.35, 12.15], ["Ta", 3.07, 5.79, 11.54], ["Ta", 10.11, 1.68, 0.36], ["Ta", 6.92, 0.51, 9.61], ["Ta", 3.24, 8.24, 2.48], ["Ta", 6.48, 9.88, 0.1], ["Ta", 4.75, 3.15, 4.64], ["Ta", 5.37, 12.54, 12.3], ["Ta", 6.76, 7.0, 6.52], ["Ta", 0.43, 4.75, 9.74], ["Ta", 4.15, 5.36, 1.35], ["Ta", 3.48, 10.23, 12.65], ["Ta", 8.31, 1.73, 2.67], ["Ta", 10.75, 9.88, 3.42], ["Ta", 1.71, 0.04, 6.89], ["Ta", 7.91, 5.62, 9.47], ["Ta", 7.47, 4.47, 4.3], ["Ta", 2.16, 2.3, 5.18], ["Ta", 2.73, 0.55, 0.12], ["Ta", 10.97, 3.32, 8.27], ["Ta", 0.58, 7.04, 6.97], ["Ta", 7.06, 11.71, 6.36], ["Ta", 4.97, 5.98, 9.33], ["Ta", 2.46, 11.41, 10.35], ["Ta", 2.75, 0.52, 2.95], ["Ta", 10.99, 1.79, 3.21], ["Ta", 9.37, 10.77, 7.78], ["Ta", 7.32, 11.6, 3.38], ["Ta", 8.35, 10.25, 10.54], ["Ta", 9.39, 0.84, 7.55], ["Ta", 9.05, 5.25, 6.74], ["Ta", 5.16, 9.6, 5.18], ["Ta", 1.72, 1.47, 10.18], ["Ta", 6.14, 3.6, 1.85], ["Ta", 6.58, 9.47, 7.88], ["Ta", 4.66, 12.7, 5.08], ["Ta", 4.16, 7.93, 7.35], ["Ta", 4.12, 2.32, 7.2], ["Ta", 2.58, 10.73, 4.61], ["Ta", 4.2, 0.86, 9.66], ["Ta", 4.42, 2.89, 12.17], ["Ta", 0.38, 3.48, 3.51], ["Ta", 10.69, 10.18, 12.67], ["Ta", 1.49, 9.72, 7.39], ["Ta", 12.05, 4.64, 6.03], ["Ta", 11.68, 4.08, 1.05], ["Ta", 0.28, 8.53, 2.02], ["Ta", 8.69, 4.23, 0.73], ["Ta", 8.77, 7.97, 8.1], ["Ta", 5.51, 1.01, 2.27], ["Ta", 9.73, 12.39, 4.89], ["Ta", 12.43, 12.45, 12.01], ["Ta", 11.85, 11.66, 6.84], ["Ta", 6.61, 7.99, 10.24], ["Ta", 7.05, 1.47, 5.38], ["Ta", 10.76, 12.15, 1.98], ["Ta", 10.15, 4.61, 3.57], ["Ta", 1.03, 11.25, 1.61], ["Ta", 8.17, 12.12, 0.5], ["Ta", 4.52, 11.2, 2.43], ["Ta", 6.21, 8.82, 2.8], ["Ta", 10.56, 7.36, 5.67], ["Ta", 8.67, 9.27, 1.86], ["Ta", 4.22, 11.07, 7.45], ["Ta", 0.13, 9.38, 4.93], ["Ta", 0.48, 8.05, 9.61], ["Ta", 10.35, 5.06, 11.24], ["Ta", 11.03, 6.28, 8.51], ["Ta", 1.16, 2.78, 7.75], ["Ta", 10.43, 6.62, 1.42], ["Ta", 5.18, 6.37, 4.24], ["Ta", 1.34, 5.83, 1.54], ["Ta", 5.4, 10.76, 10.22], ["Ta", 8.45, 7.05, 3.93], ["Ta", 11.77, 10.74, 9.87], ["Ta", 9.56, 2.73, 5.6], ["Ta", 6.04, 3.21, 9.72], ["Ta", 9.77, 0.08, 10.71], ["Ta", 1.57, 3.58, 12.24], ["Ta", 0.37, 1.48, 1.44], ["Ta", 5.04, 7.58, 0.04], ["Ta", 0.14, 12.42, 4.09], ["Ta", 12.63, 6.42, 3.96], ["Ta", 12.06, 0.64, 8.89], ["Ta", 3.18, 5.06, 6.68]]}, "run_times": ["melting and quenching, on the learned potential PET-MAD-XS, 3 runs (140 atoms): 1,129 to 1,153 s each on 4 vCPUs (AMD EPYC).", "relaxations with the learned potential PET-MAD, and not DFT, 3 runs (140 atoms): 34 to 118 s each on 4 vCPUs (AMD EPYC).", "PBEsol relaxation, in VASP, 7 runs (140 atoms): 1,522 to 2,618 s each on 32 vCPUs (AMD EPYC, Intel Xeon).", "r²SCAN single point with optical matrix elements, in VASP, 3 runs (140 atoms): 811 to 1,522 s each on 32 vCPUs (AMD EPYC, Intel Xeon).", "PBEsol single point with optical matrix elements, in VASP, 3 runs (140 atoms): 537 to 756 s each on 32 vCPUs (AMD EPYC, Intel Xeon).", "LDA single point with optical matrix elements, in VASP, 3 runs (140 atoms): 380 to 692 s each on 32 vCPUs (AMD EPYC)."]}